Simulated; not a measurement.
{"material": "amorphous Hf₇₈W₂₂ oxide", "nominal_atomic_percent": {"Hf": 24.22, "O": 68.94, "W": 6.83}, "how_its_cells_were_made": "The learned potential PET-MAD-S 1.6 cooled 6 melts of about 102 atoms (starting temperature 4200 to 4500 K) at 92 to 99 K/ps, with its pressure corrected to DFT's, to 45% of their starting temperature, and then to 300 K in a few ps. VASP, in r²SCAN+rVV10 without spin, then relaxed each glass's atoms and volume at 0 K. Springs kept the hot anions from pairing. So fast a quench leaves more disorder than a real glass has, and the composition may really crystallise or unmix.", "cells": 6, "density": {"method": "The volume that VASP's r²SCAN+rVV10 gave after the learned potential's quench.", "known_error": "It was 4% from the measured density (root mean square) in 45 oxide glasses and dense films.", "g_per_cm3": 8.28}, "thermal_conductivity": {"method": "Calculated by the harmonic theory of Allen and Feldman, in r²SCAN+rVV10 without spin, by our plane-wave PAW DFT code. That relaxed each cell's atoms again at its volume, to 0.003 eV/Å, and found its force constants by perturbation theory, at 500 eV and Γ. They were interpolated to 4×4×4 wavevectors, with the long-ranged forces of the Born charges. A mode's diffusivity sums its couplings to the others by the heat flux, and we gave that sum's delta function a Gaussian's standard deviation of 1.1 meV, which is four spacings of the lower half of the modes. The modes have Bose–Einstein statistics, and the structure is frozen at every temperature. Anharmonicity, the long free paths of sound waves, any electrons' heat and a film's interfaces are left out.", "known_error": "It usually reads low, and it failed its check on films. For about 55 bulk oxide glasses at room temperature, it gave a median 0.8 of the measured value, and 0.65 to 1.1 for eight in ten. About a quarter of those were measured as diffusivities, which we multiplied by our own heat capacities. For 19 oxide and nitride films the median was 0.8 too, but that range was 0.5 to 1.6, and it predicted the changes between one laboratory's films no better than assuming none. In–Zn and In–Ga–Zn oxides read 0.45 to 0.75, and no oxide of Hf or Zr could be checked. Other temperatures are nearly unchecked, and the cold values can be much lower still, as Si₃N₄'s was at 100 K.", "numerical_tests": "In tests on three to fourteen oxide cells each, other k-points, a higher cutoff or HSE06 moved the value at 300 K by under 2%. Twice the atoms moved Al₂O₃'s by 2%, and SiO₂'s by −1 ± 8%. VASP's force constants, with our own sum, agreed within 3% in two cells.", "at_300_k_w_per_m_k": 0.675, "its_standard_error_over_the_cells": 0.02, "by_cell_at_300_k_w_per_m_k": {"1": 0.708, "2": 0.706, "3": 0.575, "4": 0.65, "5": 0.722, "6": 0.689}, "thermal_diffusivity_at_300_k_mm2_per_s": 0.292, "by_temperature_w_per_m_k": {"100 K": 0.342, "150 K": 0.462, "200 K": 0.554, "250 K": 0.624, "300 K": 0.675, "400 K": 0.742, "500 K": 0.78, "600 K": 0.803}}, "minimum_thermal_conductivity": {"method": "Cahill and Pohl's formula, for comparison, with the speeds of sound from Voigt's averages of VASP's r²SCAN+rVV10 elastic constants. For those a learned potential proposed how the ions follow a strain.", "known_error": "For about 75 oxides and nitrides, the value at 300 K was a median 1.0 times the measured one, and 0.7 to 1.6 for eight in ten. Such cells' Young's moduli average about a fifth under the measured ones, so the speeds are probably a tenth low.", "longitudinal_and_transverse_speeds_km_per_s": [4.19, 2.22], "at_300_k_w_per_m_k": 0.79, "at_high_temperature_w_per_m_k": 0.85}, "thermodynamics": {"method": "Our harmonic sums over the same r²SCAN+rVV10 modes of our DFT code, at constant volume.", "known_error": "They weren't checked against measurements. They leave out anharmonicity, expansion, the glass transition and the configurational entropy.", "heat_capacity_j_per_g_k": {"100 K": 0.122, "150 K": 0.177, "200 K": 0.221, "250 K": 0.254, "300 K": 0.279, "400 K": 0.311, "500 K": 0.33, "600 K": 0.342}, "vibrational_entropy_at_300_k_j_per_k_and_mole_of_atoms": 20.6, "zero_point_energy_mev_per_atom": 69.9}, "vibrations": {"method": "Our sums over the same harmonic r²SCAN+rVV10 modes and Allen–Feldman diffusivities of our DFT code, with the cells pooled. A participation ratio is 1 where all atoms share a mode's energy equally.", "known_error": "They weren't checked against measurements. In four cells of various glasses, VASP's wavenumbers agreed within about 5 cm⁻¹ (root mean square). So small a cell describes the lowest band poorly, and overstates a localised mode's participation ratio.", "columns": ["per cent of the modes", "their mean diffusivity in mm²/s", "per cent of the conductivity at 300 K", "their mean participation ratio at Γ", "per cent of the infrared intensity at Γ, by the Born charges of every cell"], "by_wavenumber_per_cm": {"0 to 100": [11.3, 0.463, 23.8, 0.24, 0.7], "100 to 200": [18.9, 0.304, 25.3, 0.3, 3.8], "200 to 300": [14.3, 0.219, 12.9, 0.34, 13.2], "300 to 400": [14.0, 0.262, 13.3, 0.32, 22.2], "400 to 500": [12.7, 0.247, 10.0, 0.27, 17.2], "500 to 600": [9.4, 0.242, 6.0, 0.22, 14.1], "600 to 700": [7.2, 0.293, 4.5, 0.21, 11.8], "700 to 800": [5.6, 0.285, 2.8, 0.2, 8.3], "800 to 900": [3.7, 0.231, 1.2, 0.13, 5.9], "900 to 1000": [2.3, 0.082, 0.2, 0.06, 2.5], "1000 to 1100": [0.6, 0.008, 0.0, 0.02, 0.3]}}, "dielectric_response": {"method": "Perturbation theory in r²SCAN+rVV10 by our DFT code, on a shifted 2×2×2 mesh, with the ions' part from the harmonic modes at Γ. One soft mode can dominate that part in a cell, so these are medians over every cell.", "known_error": "These weren't themselves checked against measurements. In 356 oxide cells both constants were a median 2% above those of a method in VASP, whose static constant erred by about 25% against measured oxides. That one was 1.6 to 1.8 times too high for five of nine films with much La or Zr, and only 0.4 to 0.6 of the four highest measured constants, those of Nb₂O₅, SrTa₂O₆, LaLuO₃ and a bismuth borate.", "electronic_dielectric_constant": 4.19, "static_dielectric_constant": 16.1, "mean_born_charges_e": {"Hf": 5.05, "O": -2.31, "W": 5.35}}, "run_times": ["r²SCAN+rVV10 relaxation, perturbation theory with a field and Allen–Feldman sums in our DFT code, 6 runs (100 to 103 atoms): 772 to 968 s each on 16 vCPUs (AMD EPYC)."]}